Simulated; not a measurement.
{"property": "binding of a point defect to a dislocation", "host": "ZnTe", "host_structure": "zinc-blende", "dislocation": "30° Shockley partial", "burgers_vector": "1/6⟨112⟩, 2.50 Å long", "line": "⟨110⟩", "glide_plane": "{111}", "core": "Zn core", "form": "glide set, unreconstructed", "defect": "Zn in place of Te", "series": ["Substitutes for Te, and its vacancy, at the 30° Shockley partial (Zn core) in ZnTe, by defect", "Zn in place of Te at the dislocations of ZnTe, by dislocation"], "definition": "The defect's energy in the perfect crystal less that at its best place found at the core, each over the same cell without it, so that a positive value means attraction. The defect is defined by the atoms added and removed, and may take any shape. The main value has the Fermi level at the middle of each method's own gap, and on each side the charge that HSE06 makes stable there, among those found. The cores' own bands keep their filling.", "cell": "A periodic cell of 576 atoms, 17.3 Å long along the line, has two straight dislocations of opposite sign, joined by a ribbon of intrinsic stacking fault. Each lies 21 Å from the nearest other, and the cell was strained to cancel its mean stress, except along the line. The two cores are chemically unlike, and can carry opposite charges, which shifts each one's electrostatic potential. One dislocation takes the defect.", "method": "Plane-wave PAW DFT in our DFT code, at 0 K, with no vibrations or spin–orbit coupling. Every run has a cutoff of 330 eV (the middle of its fade, and below the program's default for many elements), with our DFT code's larger frozen core for Te, and Gaussian smearing of 0.01 eV. r²SCAN relaxed the structures, at its own lattice. The values in HSE06 and a dielectric-dependent r²SCAN hybrid (12.7% exact exchange, which is 1/ε∞ in r²SCAN) are single points on those. Each supercell's energy follows our DFT code's search for lower electronic states, magnetic ones included. The reference is a perfect supercell of 576 atoms with the same length along the line. Forces are under 0.02 eV/Å, at the k-point (¼, ¼, ¼). Charged cells have Kumagai and Oba's correction, with r²SCAN's static permittivity (a mean of 10.5), and the two cells are aligned by the potential at the atoms farthest from the cores. A charge counts only where our own test finds its carriers bound to the defect, and not spread through the cell or along a core. A carrier that only a hybrid's own relaxation would trap is missed.", "search": "At the core the learned potential PET-MAD made 57 relaxations, from unlike sites and from random leaps. At each charge of the main search another learned potential relaxed 37 starts. DFT relaxed 44 structures: the lowest of those and some sites picked for their strain or bonding, and at other charges its own lowest and some with a bond opened, and some for their likeness to the crystal's best. The perfect crystal was searched likewise, with 26 in DFT.", "known_errors": "This kind of calculation missed its small check against measurements. In Si, r²SCAN binds neutral O 44% and neutral B 90% more strongly than measured, and neutral Au 53% more weakly, though measurements average over sites. A weaker check of sites, mostly against images of nitride alloys, passed with 9 of 10: in eight cases in GaN, AlN and diamond (four from one experiment) r²SCAN puts the solute on the observed side of the core, as its size alone would, and in GaN it picks the dislocation that gathers more Al, but not the one that gathers more Mg. Binding energies in other hosts, and the charge levels, are unchecked. In 15 repeats, a cell with 1.8 times the atoms changed r²SCAN's binding by 0.025 eV (3%) on average, and by up to 0.08 eV (20%) for a charged dopant in GaAs. In 5, a longer line changed it by 0.016 eV (1%) on average. In 29 random cases, two searches from different seeds, one twice as wide and neither with exchanges of atoms, gave main values within 0.05 eV in 25. For a vacancy and an interstitial in SiC they differed by 0.6 and 0.7 eV (19 and 66%). In 6 cases the energy at some charge differed by over 0.1 eV, so the other charges and the levels are less sure. On 67 bindings in 14 semiconductors, r²SCAN in VASP differed by 0.024 eV (2%) on average, and at most by 0.18 eV (43%), for Cu in InP. That leaves out five in which VASP ended in another spin state, and those in which it gave no value. In 58 tests of r²SCAN, PBEsol and RPBE on small cells, these settings gave forces within 0.5% of those at 600 eV with the default cores.", "doubts": ["A charged defect's binding here includes the electrostatic potential of a charged line, which depends on the distance to the other core, and in a real crystal on its screening."], "charge": {"at_the_core": -2, "in_the_perfect_crystal": 0}, "binding_energy_eV": {"r²SCAN": 1.21, "HSE06": 1.05, "dielectric-dependent r²SCAN hybrid": 1.21}, "agreement": "All find attraction. They span 0.16 eV, or 14% of their mean size.", "by_charge": {"+2": {"r²SCAN at the core": "3 Zn + 1 Te at 2.62–3.12 Å, 0.0 μB, but not stable while the clean core is neutral, so the core itself may hold these carriers", "r²SCAN in the perfect crystal": "3 Zn at 2.82–2.83 Å, 0.0 μB"}, "+1": {"r²SCAN at the core": "2 Zn at 2.44–2.45 Å, 1.0 μB, but not stable while the clean core is neutral, so the core itself may hold these carriers", "r²SCAN in the perfect crystal": "2 Zn at 2.46 Å, 1.0 μB"}, "0": {"r²SCAN at the core": "4 Zn at 2.52–2.58 Å, 0.0 μB", "r²SCAN in the perfect crystal": "4 Zn at 2.52–2.56 Å, 0.0 μB", "binding_eV": {"r²SCAN": 0.87, "HSE06": 0.91}}, "−1": {"r²SCAN at the core": "4 Zn at 2.43–2.61 Å, 1.0 μB", "r²SCAN in the perfect crystal": "4 Zn at 2.42–2.58 Å, 1.0 μB", "binding_eV": {"r²SCAN": 1.11}}, "−2": {"r²SCAN at the core": "5 Zn at 2.37–2.81 Å, 0.0 μB", "r²SCAN in the perfect crystal": "4 Zn at 2.31–2.49 Å, 0.0 μB", "binding_eV": {"r²SCAN": 2.08, "HSE06": 2.23}}, "−3": {"r²SCAN at the core": "5 Zn at 2.36–2.59 Å, 1.0 μB, but not stable while the clean core is neutral, so the core itself may hold these carriers", "r²SCAN in the perfect crystal": "not calculated"}}, "charge_levels": {"about": "Transitions between the charges that count, in eV above the perfect crystal's valence edge, so with no shallow, hydrogen-like ones. HSE06 has only the charges that r²SCAN makes stable, or nearly so, in or near its gap, at the core or in the crystal. The core's are given only within the window in which the clean core stays neutral, as judged by the clean array's bands and by opening or forming a bond to trap two carriers, with like trials of one.", "r²SCAN": {"crystal's_gap": 1.8, "in_the_perfect_crystal": {"+2/+1": 0.52, "+1/0": 0.7, "0/−1": 1.11, "−1/−2": 1.56}, "window": [0.44, 1.04], "at_the_core": {"0/−2": 0.73}, "binding_eV_with_the_Fermi_level_at_the_window's_ends": [0.53, 1.5]}, "HSE06": {"crystal's_gap": 2.24, "in_the_perfect_crystal": {"+2/+1": 0.9, "+1/0": 1.08, "0/−1": 1.49, "−1/−2": 1.93}, "window": [0.5, 1.39], "at_the_core": {"0/−2": 1.05}, "binding_eV_with_the_Fermi_level_at_the_window's_ends": [-0.08, 1.59]}}, "by_place": {"about": "r²SCAN's binding at each unlike place that it relaxed, with the charge 0 there and in the perfect crystal. It leaves out 1 where the defect didn't hold that charge or the other dislocation changed, which may be lower.", "columns": ["x from the core's middle (Å)", "y", "the clean site's volume (% over the crystal's)", "nearest atoms", "binding (eV)"], "rows": [[2.4, -1.2, 3.5, "4 Zn at 2.52–2.58 Å", 0.87], [1.5, -1.2, 3.5, "4 Zn at 2.42–2.76 Å", 0.85], [-2.4, -1.1, 2.3, "4 Zn at 2.51–2.60 Å", 0.84], [1.4, -1.2, 3.5, "4 Zn at 2.40–2.58 Å", 0.72], [-0.3, 2.9, -1.9, "3 Zn at 2.36–2.55 Å", 0.55], [-0.7, -3.9, 3.9, "3 Zn at 2.36–2.62 Å", 0.44], [3.2, -4.5, 0.3, "4 Zn at 2.50–2.62 Å", 0.4], [3.6, 2.9, 0.2, "3 Zn at 2.32–2.54 Å", 0.32], [3.8, 2.1, 0.2, "3 Zn at 2.32–2.57 Å", 0.28], [-10.0, 9.7, 0.0, "4 Zn at 2.51–2.56 Å", 0.06, "between the dislocations"]]}, "structures_in_r²SCAN": {"about": "Of the main states. Atoms are given in Å from the guest, with z along the line, and at the core y normal to {111}. The crystal's nearest neighbours are 2.65 Å apart. A Löwdin charge depends on its basis, and suits only a comparison of the two places.", "clean_core": {"period_ang": 4.32, "in_8.65_ang_of_line": {"rings_of_3_4_5_or_7_atoms": {}, "atoms_without_their_four_usual_neighbours": {"Zn bonded to 3 Te": 2}}, "shortest_and_longest_bonds_ang": {"Zn–Te": [2.56, 2.72]}, "least_and_greatest_bond_angle_deg": [93, 125]}, "at_the_core": {"ang_from_the_core's_middle": 2.3, "side": "away from the extra half-plane (stretched)", "clean_site's_Voronoi_volume_percent_over_the_crystal's": 3.5, "clean_site's_neighbours": {"Zn": 4}, "electron's_potential_energy_at_the_clean_site_over_the_far_atoms'_eV": -0.48, "nearest_atoms": "5 Zn at 2.37–2.81 Å", "ang_off_its_site": 0.31, "host_atoms_that_moved_over_0.3_bonds": 2, "Lowdin_charge_e": 0.6, "moment_added_to_the_cell_muB": 0.0, "charge_correction_eV": 0.25, "atoms": ["Zn 0.00 0.00 0.00", "Zn -1.97 1.22 0.48", "Zn 1.19 -0.75 -2.01", "Zn 0.84 0.88 2.12", "Zn 0.09 -2.55 -0.41", "Zn -1.73 0.83 -2.05", "Te 1.52 3.15 -1.37", "Te 1.07 -3.57 1.93", "Te -0.17 -0.26 -4.19", "Te 3.54 -0.10 2.36", "Te 3.78 -0.26 -1.96", "Te -2.55 -3.51 -0.50", "Te -4.13 -0.05 1.43", "Te -2.10 3.73 0.98", "Zn 0.45 4.43 0.66", "Te 0.06 -0.12 4.56", "Te 1.52 3.42 2.84", "Te 1.21 -3.84 -2.44"]}, "in_the_perfect_crystal": {"nearest_atoms": "4 Zn at 2.52–2.56 Å", "ang_off_its_site": 0.23, "host_atoms_that_moved_over_0.3_bonds": 1, "Lowdin_charge_e": 0.44, "moment_added_to_the_cell_muB": 0.0, "relaxation_volume_from_the_cell's_pressure_ang3": -12.2, "atoms": ["Zn 0.00 0.00 0.00", "Zn -0.10 1.28 2.16", "Zn -1.32 0.68 -2.05", "Zn -0.18 -2.52 -0.10", "Zn 2.15 1.18 0.72", "Te 3.49 0.18 -1.69", "Te -1.20 3.42 -1.90", "Te 1.17 -3.27 2.18", "Te -3.44 0.17 2.27", "Te 0.01 0.05 -4.21", "Te 1.24 -3.46 -2.07", "Te -2.60 -3.45 0.15", "Te -3.84 0.05 -1.99", "Te 2.52 3.75 0.27", "Te 0.09 0.14 4.54", "Te -1.17 3.69 2.37", "Te 3.80 0.14 2.49"]}}, "run_times": ["r²SCAN relaxation of the host alone in the dipole's cell, with a search for lower electronic states, in our DFT code (576 atoms): 57 s on one H100.", "a search of a defect's sites and shapes, with the learned potential PET-MAD, 2 runs (576 atoms): 277 to 305 s each on 16 vCPUs (AMD EPYC 9755).", "r²SCAN relaxation of the defect in the dipole's cell, with a search for lower electronic states, in our DFT code, 44 runs (576 atoms): 62 to 399 s each on one H100.", "relaxations with a learned potential, and not DFT, 11 runs (576 atoms): 4 to 15 s each on one shared H100.", "r²SCAN relaxation of the host after the guest has left, in the dipole's cell, with a search for lower electronic states, in our DFT code, 12 runs (576 atoms): 58 to 77 s each on one H100.", "HSE06 single point of the defect in the dipole's cell, with a search for lower electronic states, in our DFT code, 6 runs (576 atoms): 121 to 135 s each on one H100.", "HSE06 single point of the host alone in the dipole's cell, with a search for lower electronic states, in our DFT code (576 atoms): 124 s on one H100.", "r²SCAN relaxation of carriers that the clean core traps, in the dipole's cell, with a search for lower electronic states, in our DFT code, 6 runs (576 atoms): 71 to 359 s each on one H100.", "HSE06 single point of carriers that the clean core traps, in the dipole's cell, with a search for lower electronic states, in our DFT code, 3 runs (576 atoms): 129 to 148 s each on one H100.", "dielectric-dependent r²SCAN hybrid single point of the defect in the dipole's cell, with a search for lower electronic states, in our DFT code (576 atoms): 192 s on one H100.", "dielectric-dependent r²SCAN hybrid single point of the host alone in the dipole's cell, with a search for lower electronic states, in our DFT code (576 atoms): 190 s on one H100.", "r²SCAN relaxation of the host alone in the perfect supercell, with a search for lower electronic states, in our DFT code (576 atoms): 49 s on one H100.", "r²SCAN relaxation of the defect in the perfect supercell, with a search for lower electronic states, in our DFT code, 26 runs (576 atoms): 65 to 182 s each on one H100.", "HSE06 single point of the defect in the perfect supercell, with a search for lower electronic states, in our DFT code, 5 runs (576 atoms): 121 to 136 s each on one H100.", "HSE06 single point of the host alone in the perfect supercell, with a search for lower electronic states, in our DFT code (576 atoms): 127 s on one H100.", "dielectric-dependent r²SCAN hybrid single point of the defect in the perfect supercell, with a search for lower electronic states, in our DFT code (576 atoms): 185 s on one H100.", "dielectric-dependent r²SCAN hybrid single point of the host alone in the perfect supercell, with a search for lower electronic states, in our DFT code (576 atoms): 191 s on one H100."]}